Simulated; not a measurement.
{"formula": "Ca8Pt2Au3", "space_group": "Cmmm", "property": "plasma frequency and Fermi velocity", "method": {"name": "r²SCAN", "program": "The DFT code and BoltzTraP2 26.3.1", "known_error": "In our tests on 28 metals, its plasma frequencies missed the measured ones by 13% in the median and were mostly too high, most of all in the magnets Fe and FeSn, at 1.7 and 2.6 times the measured."}, "notes": ["BoltzTraP2 interpolated the bands from 686 irreducible k-points. The sums over the Fermi surface are at 300 K, without spin–orbit coupling. The plasma frequency is Drude's, unscreened. All electrons are taken to have one mean free path λ, which isn't calculated. Correlations that make electrons heavier are left out."], "values": {"plasma_frequency_eV": 2.62, "rms_fermi_velocity_1e5_m_per_s": 3.55, "resistivity_times_mean_free_path_1e-16_ohm_m2": 29.2, "lowest_plasma_frequency_eV": 2.59, "highest_plasma_frequency_eV": 2.66, "resistivity_times_mean_free_path_along_best_axis_1e-16_ohm_m2": 26.7, "resistivity_times_mean_free_path_along_worst_axis_1e-16_ohm_m2": 32.8}, "structure": {"cell": {"a": 10.025, "b": 14.11, "c": 5.004}, "sites": [["Ca", "4i", 0, 0.1287, 0], ["Ca", "4i", 0, 0.3722, 0], ["Ca", "8q", 0.2488, 0.128, 0.5], ["Pt", "4j", 0, 0.2504, 0.5], ["Au", "2c", 0.5, 0, 0.5], ["Au", "4g", 0.2478, 0, 0]], "relaxed_in": "r²SCAN", "starting_structure": "a calculated one from the Alexandria database"}, "ground_state": {"method": "r²SCAN", "program": "dft", "energy_above_hull_meV_per_atom": 56, "magnetic_order": "none"}, "notes_on_the_results": {"notes": ["The plasma frequency is 2.66 eV along a, 2.62 along b and 2.59 along c, with a root mean square of 2.62. On their own k-mesh, these sums have 0.57 states per eV and atom at the Fermi level.", "The resistivity times λ is 26.7 × 10⁻¹⁶ Ω m² along c, 28.7 along a and 32.8 along b, with a harmonic mean of 29.2."]}, "run_times": {"this_property": ["r²SCAN single point with band energies, 7 runs (13 atoms, 120 k-points): from 11 s (bands at 48 k-points) to 47 s (bands at 320 k-points) on 16 vCPUs (AMD EPYC), summing to 3.4 min.", "BoltzTraP2, band interpolation and Boltzmann transport, 4 runs (13 atoms, 7 bands): from 3 s (48 irreducible k-points) to 5 s (686 irreducible k-points) on 4 vCPUs (AMD EPYC), summing to 14 s.", "Together these used 56 vCPU-minutes."]}}